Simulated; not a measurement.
{"formula": "C6H12N2O6P2Zn2", "space_group": "P2_1/c", "property": "band gap", "method": {"name": "HSE06, without phonons or spin–orbit coupling, but for the values that name the coupling", "program": "dft"}, "notes": ["HSE06's band edges were sought on its k-mesh, at points where the ground state's bands lie at or near their edges, and where its own levels pointed to a narrower gap. So a place that symmetry doesn't fix is usually taken from those bands, and is only rough.", "Coordinates of k are in the reciprocal axes of the conventional cell."], "values": {"band_gap_eV": 7.06, "gap_type": "indirect, but nearly direct", "valence_top_at": "near k = (0.17, 0, 0.17)", "conduction_bottom_at": "Γ", "least_direct_gap_eV": 7.07, "least_direct_gap_at": "near k = (0.11, 0, 0.12)", "band_gap_with_spin_orbit_eV": 7.06}, "structure": {"cell": {"a": 6.105, "b": 10.588, "c": 9.44, "beta": 118.27}, "sites": [["N", "4e", 0.0878, 0.1246, 0.0669], ["H", "4e", 0.0075, 0.2098, 0.6536], ["H", "4e", 0.0737, 0.6079, 0.6847], ["H", "4e", 0.099, 0.7082, 0.0567], ["H", "4e", 0.1254, 0.5946, 0.3152], ["H", "4e", 0.2552, 0.1217, 0.9162], ["H", "4e", 0.298, 0.5942, 0.5286], ["Zn", "4e", 0.4321, 0.1055, 0.2741], ["C", "4e", 0.0544, 0.2361, 0.5595], ["C", "4e", 0.0975, 0.0782, 0.9218], ["C", "4e", 0.1239, 0.5636, 0.4248], ["P", "4e", 0.3407, 0.1556, 0.5955], ["O", "4e", 0.3328, 0.1387, 0.4339], ["O", "4e", 0.3415, 0.0304, 0.6771], ["O", "4e", 0.4499, 0.7443, 0.792]], "relaxed_in": "r²SCAN+rVV10", "starting_structure": "a measured one from the Crystallography Open Database"}, "ground_state": {"method": "r²SCAN+rVV10", "program": "dft", "energy_above_hull_meV_per_atom": 124, "band_gap_eV": 5.77, "magnetic_order": "none"}, "notes_on_the_results": {"notes": ["At their nearest, the two edges' k-points lie 0.28 Å⁻¹ apart.", "Spin–orbit coupling doesn't change the gap in r²SCAN on this structure, and so is taken not to change HSE06's."], "on_the_method": {"known_error": "In our tests on 19 crystals other than halides to which it gave over 6 eV, HSE06 missed the measured gap, mostly an edge of absorption, by 0.65 eV on average, and was usually too narrow."}}, "run_times": {"this_property": ["HSE06 single point with band energies (60 atoms, 12 k-points, bands at 10 k-points): 56 s on 16 vCPUs (AMD EPYC).", "r²SCAN single point, 2 runs (60 atoms): 8 s (20 k-points) and 17 s (72 k-points) on 16 vCPUs (AMD EPYC).", "r²SCAN single point with band energies, 3 runs (60 atoms, 20 k-points): from 12 s (bands at 10 k-points) to 25 s (bands at 75 k-points) on 16 vCPUs (AMD EPYC), summing to 57 s.", "r²SCAN+SOC single point with band energies (60 atoms, 20 k-points, with a search for the band edges over many further k-points): 53 s on 16 vCPUs (AMD EPYC).", "Together these used 51 vCPU-minutes.", "Of these, the runs added for a study of the band edges with spin–orbit coupling (methods run: r²SCAN, r²SCAN+SOC) used 36 vCPU-minutes.", "A calculation may also rest on runs that weren't added for it."]}}